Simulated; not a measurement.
{"formula": "Fr3MnCl5", "space_group": "I4/mcm", "property": "band gap", "method": {"name": "HSE06, without phonons or spin–orbit coupling, but for the values that name the coupling", "program": "dft"}, "notes": ["Excitations within a partly filled d shell can absorb light far below this gap.", "That is with the moments along c, and is only an estimate, since a magnet's band edges may be other states in the two methods.", "The remaining notes are on the crystal's structure and ground state.", "Nearly all the compounds of Fr from which the hull is built are copies of like elements' compounds, so a missing competing phase is likelier than usual.", "r²SCAN+U+rVV10 can choose the wrong magnetic order, or give one to a crystal that really has none."], "caution": "The crystal's structure or ground state is in some doubt; see the notes after the results.", "structure": {"cell": {"a": 9.26, "c": 14.93}, "sites": [["Fr", "4a", 0, 0, 0.25], ["Fr", "8h", 0.16, 0.66, 0], ["Mn", "4b", 0, 0.5, 0.25], ["Cl", "4c", 0, 0, 0], ["Cl", "16l", 0.1454, 0.6454, 0.3428]], "relaxed_in": "r²SCAN+U+rVV10 (U = 1.7 eV on Mn)", "starting_structure": "a guess, made by putting other elements into another crystal's structure, with its cell estimated from like compounds, by learned potentials and a fit to DFT's volumes"}, "values": {"band_gap_eV": 5.27, "gap_type": "direct", "valence_top_at": "Γ", "conduction_bottom_at": "Γ", "least_direct_gap_eV": 5.27, "band_gap_with_spin_orbit_eV": 5.2, "sizes_of_the_largest_moments_within_atomic_spheres_μB": {"Mn": 4.32}}, "ground_state": {"method": "r²SCAN+U+rVV10", "program": "dft", "energy_above_hull_meV_per_atom": 17, "band_gap_eV": 4.49, "band_gap_with_spin_orbit_eV": 4.42, "magnetic_order": "ferromagnetic", "kind_of_order_is_decided_in_this_method": false}, "notes_on_the_results": {"notes": ["Both edges belong to the majority spin.", "The gap with spin–orbit coupling is HSE06's, less the 0.07 eV that the coupling takes from the gap in r²SCAN+U+rVV10 on this structure.", "The remaining notes are on the crystal's structure and ground state.", "The magnetic order is undecided, since the lowest states are too close to rank with confidence.", "The gap depends on the order: in r²SCAN+U+rVV10 and on the same k-points, another state, with opposed spins and no net moment, has a gap that is 0.16 eV wider."], "on_the_method": {"known_error": "We have no test on such salts of divalent manganese, and in our tests on ten ionic halides without moments, to which it gave 4 to 6 eV, HSE06 was 1.1 to 2.6 eV narrower than the measured band gap."}}, "run_times": {"this_property": ["HSE06 single point (18 atoms, 2×2×2 k-mesh, spin-polarised): 25 s on 32 vCPUs (Intel Xeon)."]}}